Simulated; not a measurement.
{"formula": "BaCoIrO6", "space_group": "P312", "property": "altermagnetism and spin splitting", "method": {"name": "r²SCAN+U (U = 2.3 eV on Co)", "program": "dft", "known_error": "Its classing of a given order agreed with a second analysis for all 137 antiferromagnets in our tests, so it is as sure as the calculated order and structure."}, "notes": ["These values belong to the calculated collinear order, which may well not be the real one, and another order would have others.", "The values leave out spin–orbit coupling.", "The remaining notes are on the crystal's structure and ground state.", "The ground state leaves out spin–orbit coupling, which may narrow its gap.", "r²SCAN+U can choose the wrong magnetic order, or give one to a crystal that really has none."], "caution": "The crystal's structure or ground state is in some doubt; see the notes after the results.", "structure": {"cell": {"a": 5.079, "c": 5.667}, "sites": [["Ba", "1a", 0, 0, 0], ["Co", "1d", "1/3", "2/3", 0.5], ["Ir", "1f", "2/3", "1/3", 0.5], ["O", "6l", 0.0044, 0.397, 0.6874]], "relaxed_in": "r²SCAN+U (U = 2.3 eV on Co)", "starting_structure": "a calculated one from the Alexandria database"}, "values": {"is_altermagnet": false, "largest_spin_moment_within_a_sphere_μB": 0.09}, "ground_state": {"method": "r²SCAN+U", "program": "dft", "energy_above_hull_meV_per_atom": 40, "magnetic_order": "antiferromagnetic"}, "notes_on_the_results": {"notes": ["In the calculated order, spins are opposed in all of the O–O pairs at 2.38 Å and in all at 2.67 Å. The real crystal's pattern can be another.", "It isn't an altermagnet, since a translation takes one spin's atoms to the other's, which makes the two spins' bands the same at every k-point. None of the orders that were searched is one.", "The remaining notes are on the crystal's structure and ground state.", "In its magnetic order, a distortion strains the crystal by up to 0.6% and shifts atoms by up to 0.01 Å, which is averaged out in the structure that is given.", "Where a spin is spread over several atoms, as here, the gap in r²SCAN+U was mostly from a tenth to nearly all of HSE06's in our tests."]}}